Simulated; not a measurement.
{"material": "amorphous Si₀.₆Al₀.₄O₁.₅₄N₀.₁₇ on 4H-SiC", "family": "amorphous insulators on GaN and silicon carbide", "design": {"channel": "4H-SiC", "host": "Si", "guest": "Al", "share": 0.4, "nitrogen": 0.1}, "what": "one periodic stack of amorphous Si₀.₆Al₀.₄O₁.₅₄N₀.₁₇ and 4H-SiC(0001), with two interfaces", "formula": "Al16C120H24N8O72Si144", "method": "Quenched from the melt with the learned potential PET-MAD, and partly relaxed in r²SCAN with the channel's inner planes held. The barriers use this stack's line-up, HSE06 edges for the channel, and dielectric-dependent PBE0 edges for the vibrating glass. The channel is two mirrored halves, whose backs are capped with hydrogen and face each other across a gap.", "check_against_measurements": {"summary": "Barriers for holes were compared with 18 photoemission values from three groups, mostly of simple oxides on GaN. A change of insulator within one group's values was 0.63 eV off, against 1.03 eV for predicting no change, but among the metal oxides alone it was hardly better than predicting no change. Barriers for electrons failed the same check (1.6 eV off, no better than no change), and oxynitrides, the interface's own dipole and the other properties are unchecked.", "properties": {"barrier for holes": {"bar": "missed, with an error in a change of 0.63 eV, where 0.5 was allowed and predicting no change gives 1.03", "least_change_taken_as_resolved": "0.65 eV"}}, "failed": {"barrier for electrons": "an error in a change of 1.63 eV, against a bar of 0.50 and 1.60 for predicting no change"}}, "known_limit": "Against 12 measured cases on GaN and SiC, ten of this method's conduction edges were within about 0.8 eV, as often high as low. MgO's was about 3 eV too low, and that of an oxide of Al and Ti 1.5 eV too high. So a change in the barrier for electrons between insulators was no better than predicting none.", "caveats": ["By our own rule, a cell is partly crystallised if its cations' strongest Bragg peak is over half a perfect crystal's. Glassy ones have 0.15 to 0.4 of it, and some lie between.", "The hybrid's gaps of these glasses can miss those of real films by about 2 eV either way. Silica's is 9.9 eV against a measured 8.9 (Afanas'ev and Stesmans, 2000), and MgO's barriers on GaN are 2.3 eV for holes and 0.1 for electrons, against a measured 1.2 and 2.8 (Supardan and colleagues, 2019)."], "against_photoemission": "This very pair wasn't compared. In the check's SiO₂ on 4H-SiC, the insulator's conduction edge over the channel's valence edge is 0.13 eV above one group's measured value, and the barrier for holes is 0.88 eV above one group's measured value. Nitrogen moves the valence edge, and this design may miss by another amount.", "quench_ps": 13.8, "partly_crystallised": false, "strongest_bragg_peak_of_the_cations": 0.205, "barriers_ev": {"electrons": 2.559, "holes": 2.166}, "r2scan_gap_at_one_k_point_ev": 1.046, "largest_force_left_ev_angstrom": 0.12, "structure_from_learned_potential": {"lattice_angstrom": [[9.228, 5.328, 0.0], [-9.228, 5.328, 0.0], [0.0, 0.0, 44.618]], "sites_fractional": [["Si", 0.9996, 0.505, 0.6126], ["Si", 0.1654, 0.8382, 0.6135], ["Si", 0.9998, 0.0042, 0.6117], ["Si", 0.1679, 0.3345, 0.615], ["Si", 0.3299, 0.6676, 0.6148], ["Si", 0.3296, 0.1686, 0.6156], ["Si", 0.5044, 0.5053, 0.6149], ["Si", 0.6617, 0.8365, 0.6162], ["Si", 0.4933, 0.0043, 0.6165], ["Si", 0.6668, 0.3366, 0.6137], ["Si", 0.8347, 0.6741, 0.6133], ["Si", 0.8328, 0.1745, 0.6149], ["C", 0.1662, 0.6704, 0.6002], ["C", 0.3311, 0.0034, 0.5998], ["C", 0.1657, 0.1712, 0.5996], ["C", 0.3344, 0.5025, 0.6011], ["C", 0.4966, 0.8364, 0.6018], ["C", 0.5, 0.3365, 0.601], ["C", 0.6674, 0.6734, 0.6006], ["C", 0.8294, 0.0042, 0.6017], ["C", 0.6642, 0.1679, 0.6007], ["C", 0.8327, 0.5049, 0.5996], ["C", 0.9998, 0.837, 0.5983], ["C", 0.0019, 0.3375, 0.6004], ["Si", 0.1668, 0.6674, 0.5576], ["Si", 0.3331, 0.0007, 0.558], ["Si", 0.167, 0.1677, 0.5576], ["Si", 0.3335, 0.5002, 0.5582], ["Si", 0.4994, 0.834, 0.5586], ["Si", 0.4999, 0.3336, 0.5583], ["Si", 0.6667, 0.6681, 0.558], ["Si", 0.8319, 0.0006, 0.5582], ["Si", 0.6656, 0.1663, 0.5582], ["Si", 0.833, 0.5009, 0.5574], ["Si", 0.0004, 0.8339, 0.557], ["Si", 0.0005, 0.3337, 0.5578], ["C", 0.1667, 0.5, 0.5438], ["C", 0.3333, 0.8333, 0.5438], ["C", 0.1667, 1.0, 0.5438], ["C", 0.3333, 0.3333, 0.5438], ["C", 0.5, 0.6667, 0.5438], ["C", 0.5, 0.1667, 0.5438], ["C", 0.6667, 0.5, 0.5438], ["C", 0.8333, 0.8333, 0.5438], ["C", 0.6667, 1.0, 0.5438], ["C", 0.8333, 0.3333, 0.5438], ["C", 0.0, 0.6667, 0.5438], ["C", 0.0, 0.1667, 0.5438], ["Si", 0.1667, 0.5, 0.5013], ["Si", 0.3333, 0.8333, 0.5013], ["Si", 0.1667, 1.0, 0.5013], ["Si", 0.3333, 0.3333, 0.5013], ["Si", 0.5, 0.6667, 0.5013], ["Si", 0.5, 0.1667, 0.5013], ["Si", 0.6667, 0.5, 0.5013], ["Si", 0.8333, 0.8333, 0.5013], ["Si", 0.6667, 1.0, 0.5013], ["Si", 0.8333, 0.3333, 0.5013], ["Si", 0.0, 0.6667, 0.5013], ["Si", 0.0, 0.1667, 0.5013], ["C", 0.1667, 0.6667, 0.4872], ["C", 0.3333, 0.0, 0.4872], ["C", 0.1667, 0.1667, 0.4872], ["C", 0.3333, 0.5, 0.4872], ["C", 0.5, 0.8333, 0.4872], ["C", 0.5, 0.3333, 0.4872], ["C", 0.6667, 0.6667, 0.4872], ["C", 0.8333, 0.0, 0.4872], ["C", 0.6667, 0.1667, 0.4872], ["C", 0.8333, 0.5, 0.4872], ["C", 0.0, 0.8333, 0.4872], ["C", 0.0, 0.3333, 0.4872], ["Si", 0.1667, 0.6667, 0.4449], ["Si", 0.3333, 0.0, 0.4449], ["Si", 0.1667, 0.1667, 0.4449], ["Si", 0.3333, 0.5, 0.4449], ["Si", 0.5, 0.8333, 0.4449], ["Si", 0.5, 0.3333, 0.4449], ["Si", 0.6667, 0.6667, 0.4449], ["Si", 0.8333, 0.0, 0.4449], ["Si", 0.6667, 0.1667, 0.4449], ["Si", 0.8333, 0.5, 0.4449], ["Si", 0.0, 0.8333, 0.4449], ["Si", 0.0, 0.3333, 0.4449], ["C", 1.0, 0.5, 0.4309], ["C", 0.1667, 0.8333, 0.4309], ["C", 0.0, 0.0, 0.4309], ["C", 0.1667, 0.3333, 0.4309], ["C", 0.3333, 0.6667, 0.4309], ["C", 0.3333, 0.1667, 0.4309], ["C", 0.5, 0.5, 0.4309], ["C", 0.6667, 0.8333, 0.4309], ["C", 0.5, 1.0, 0.4309], ["C", 0.6667, 0.3333, 0.4309], ["C", 0.8333, 0.6667, 0.4309], ["C", 0.8333, 0.1667, 0.4309], ["Si", 1.0, 0.5, 0.3885], ["Si", 0.1667, 0.8333, 0.3885], ["Si", 0.0, 0.0, 0.3885], ["Si", 0.1667, 0.3333, 0.3885], ["Si", 0.3333, 0.6667, 0.3885], ["Si", 0.3333, 0.1667, 0.3885], ["Si", 0.5, 0.5, 0.3885], ["Si", 0.6667, 0.8333, 0.3885], ["Si", 0.5, 1.0, 0.3885], ["Si", 0.6667, 0.3333, 0.3885], ["Si", 0.8333, 0.6667, 0.3885], ["Si", 0.8333, 0.1667, 0.3885], ["C", 0.1667, 0.6667, 0.3743], ["C", 0.3333, 0.0, 0.3743], ["C", 0.1667, 0.1667, 0.3743], ["C", 0.3333, 0.5, 0.3743], ["C", 0.5, 0.8333, 0.3743], ["C", 0.5, 0.3333, 0.3743], ["C", 0.6667, 0.6667, 0.3743], ["C", 0.8333, 0.0, 0.3743], ["C", 0.6667, 0.1667, 0.3743], ["C", 0.8333, 0.5, 0.3743], ["C", 0.0, 0.8333, 0.3743], ["C", 0.0, 0.3333, 0.3743], ["H", 0.1667, 0.6667, 0.3504], ["H", 0.3333, 0.0, 0.3504], ["H", 0.1667, 0.1667, 0.3504], ["H", 0.3333, 0.5, 0.3504], ["H", 0.5, 0.8333, 0.3504], ["H", 0.5, 0.3333, 0.3504], ["H", 0.6667, 0.6667, 0.3504], ["H", 0.8333, 0.0, 0.3504], ["H", 0.6667, 0.1667, 0.3504], ["H", 0.8333, 0.5, 0.3504], ["H", 0.0, 0.8333, 0.3504], ["H", 0.0, 0.3333, 0.3504], ["Si", 0.9947, 0.4973, 0.0001], ["Si", 0.1671, 0.8336, 0.0074], ["Si", 0.001, 0.0032, 0.9996], ["Si", 0.1654, 0.3361, 0.0008], ["Si", 0.3289, 0.6657, 0.0006], ["Si", 0.3343, 0.1709, 0.9996], ["Si", 0.4999, 0.5068, 0.9992], ["Si", 0.6622, 0.8323, 0.9999], ["Si", 0.504, 0.0027, 0.998], ["Si", 0.6678, 0.336, 0.0011], ["Si", 0.8324, 0.6625, 0.9993], ["Si", 0.8351, 0.1666, 1.0], ["C", 0.1634, 0.6656, 0.0152], ["C", 0.3355, 0.0021, 0.0134], ["C", 0.1674, 0.169, 0.0139], ["C", 0.3325, 0.5009, 0.0144], ["C", 0.4976, 0.8339, 0.0135], ["C", 0.5006, 0.3382, 0.0136], ["C", 0.6682, 0.6695, 0.0134], ["C", 0.8309, 0.9979, 0.0138], ["C", 0.6687, 0.1684, 0.014], ["C", 0.8319, 0.4998, 0.0153], ["C", 0.999, 0.8341, 0.0131], ["C", 0.9985, 0.3323, 0.0148], ["Si", 0.1661, 0.666, 0.0575], ["Si", 0.3346, 0.0008, 0.0568], ["Si", 0.167, 0.1677, 0.0563], ["Si", 0.3335, 0.4998, 0.0565], ["Si", 0.5001, 0.8338, 0.0561], ["Si", 0.5001, 0.3349, 0.0562], ["Si", 0.6667, 0.667, 0.0562], ["Si", 0.8325, 0.9996, 0.0563], ["Si", 0.6676, 0.167, 0.0563], ["Si", 0.8327, 0.4994, 0.0568], ["Si", 0.9991, 0.8333, 0.0568], ["Si", 0.9991, 0.3326, 0.0567], ["C", 0.1667, 0.5, 0.0704], ["C", 0.3333, 0.8333, 0.0704], ["C", 0.1667, 1.0, 0.0704], ["C", 0.3333, 0.3333, 0.0704], ["C", 0.5, 0.6667, 0.0704], ["C", 0.5, 0.1667, 0.0704], ["C", 0.6667, 0.5, 0.0704], ["C", 0.8333, 0.8333, 0.0704], ["C", 0.6667, 1.0, 0.0704], ["C", 0.8333, 0.3333, 0.0704], ["C", 0.0, 0.6667, 0.0704], ["C", 0.0, 0.1667, 0.0704], ["Si", 0.1667, 0.5, 0.1129], ["Si", 0.3333, 0.8333, 0.1129], ["Si", 0.1667, 1.0, 0.1129], ["Si", 0.3333, 0.3333, 0.1129], ["Si", 0.5, 0.6667, 0.1129], ["Si", 0.5, 0.1667, 0.1129], ["Si", 0.6667, 0.5, 0.1129], ["Si", 0.8333, 0.8333, 0.1129], ["Si", 0.6667, 1.0, 0.1129], ["Si", 0.8333, 0.3333, 0.1129], ["Si", 0.0, 0.6667, 0.1129], ["Si", 0.0, 0.1667, 0.1129], ["C", 0.1667, 0.6667, 0.127], ["C", 0.3333, 0.0, 0.127], ["C", 0.1667, 0.1667, 0.127], ["C", 0.3333, 0.5, 0.127], ["C", 0.5, 0.8333, 0.127], ["C", 0.5, 0.3333, 0.127], ["C", 0.6667, 0.6667, 0.127], ["C", 0.8333, 0.0, 0.127], ["C", 0.6667, 0.1667, 0.127], ["C", 0.8333, 0.5, 0.127], ["C", 0.0, 0.8333, 0.127], ["C", 0.0, 0.3333, 0.127], ["Si", 0.1667, 0.6667, 0.1693], ["Si", 0.3333, 0.0, 0.1693], ["Si", 0.1667, 0.1667, 0.1693], ["Si", 0.3333, 0.5, 0.1693], ["Si", 0.5, 0.8333, 0.1693], ["Si", 0.5, 0.3333, 0.1693], ["Si", 0.6667, 0.6667, 0.1693], ["Si", 0.8333, 0.0, 0.1693], ["Si", 0.6667, 0.1667, 0.1693], ["Si", 0.8333, 0.5, 0.1693], ["Si", 0.0, 0.8333, 0.1693], ["Si", 0.0, 0.3333, 0.1693], ["C", 1.0, 0.5, 0.1833], ["C", 0.1667, 0.8333, 0.1833], ["C", 0.0, 0.0, 0.1833], ["C", 0.1667, 0.3333, 0.1833], ["C", 0.3333, 0.6667, 0.1833], ["C", 0.3333, 0.1667, 0.1833], ["C", 0.5, 0.5, 0.1833], ["C", 0.6667, 0.8333, 0.1833], ["C", 0.5, 1.0, 0.1833], ["C", 0.6667, 0.3333, 0.1833], ["C", 0.8333, 0.6667, 0.1833], ["C", 0.8333, 0.1667, 0.1833], ["Si", 1.0, 0.5, 0.2257], ["Si", 0.1667, 0.8333, 0.2257], ["Si", 0.0, 0.0, 0.2257], ["Si", 0.1667, 0.3333, 0.2257], ["Si", 0.3333, 0.6667, 0.2257], ["Si", 0.3333, 0.1667, 0.2257], ["Si", 0.5, 0.5, 0.2257], ["Si", 0.6667, 0.8333, 0.2257], ["Si", 0.5, 1.0, 0.2257], ["Si", 0.6667, 0.3333, 0.2257], ["Si", 0.8333, 0.6667, 0.2257], ["Si", 0.8333, 0.1667, 0.2257], ["C", 0.1667, 0.6667, 0.2399], ["C", 0.3333, 0.0, 0.2399], ["C", 0.1667, 0.1667, 0.2399], ["C", 0.3333, 0.5, 0.2399], ["C", 0.5, 0.8333, 0.2399], ["C", 0.5, 0.3333, 0.2399], ["C", 0.6667, 0.6667, 0.2399], ["C", 0.8333, 0.0, 0.2399], ["C", 0.6667, 0.1667, 0.2399], ["C", 0.8333, 0.5, 0.2399], ["C", 0.0, 0.8333, 0.2399], ["C", 0.0, 0.3333, 0.2399], ["H", 0.1667, 0.6667, 0.2638], ["H", 0.3333, 0.0, 0.2638], ["H", 0.1667, 0.1667, 0.2638], ["H", 0.3333, 0.5, 0.2638], ["H", 0.5, 0.8333, 0.2638], ["H", 0.5, 0.3333, 0.2638], ["H", 0.6667, 0.6667, 0.2638], ["H", 0.8333, 0.0, 0.2638], ["H", 0.6667, 0.1667, 0.2638], ["H", 0.8333, 0.5, 0.2638], ["H", 0.0, 0.8333, 0.2638], ["H", 0.0, 0.3333, 0.2638], ["O", 0.8413, 0.2081, 0.6516], ["O", 0.2888, 0.1156, 0.7063], ["O", 0.5853, 0.6275, 0.7587], ["Si", 0.3835, 0.8396, 0.7273], ["O", 0.6944, 0.6962, 0.9195], ["N", 0.2869, 0.6286, 0.8551], ["Si", 0.7289, 0.719, 0.7388], ["Al", 0.8358, 0.4936, 0.9464], ["O", 0.9485, 0.4968, 0.7483], ["Si", 0.8475, 0.5183, 0.7161], ["Si", 0.9968, 0.8479, 0.6629], ["N", 0.5264, 0.0261, 0.9604], ["Al", 0.5042, 0.178, 0.9471], ["Al", 0.3267, 0.011, 0.6724], ["N", 0.9899, 0.4913, 0.9627], ["O", 0.875, 0.3238, 0.7957], ["O", 0.7442, 0.8823, 0.858], ["Al", 0.6718, 0.0075, 0.9435], ["Si", 0.3292, 0.687, 0.8186], ["Si", 0.5232, 0.5685, 0.7926], ["N", 0.3181, 0.1615, 0.6528], ["O", 0.1809, 0.4234, 0.7504], ["O", 0.5262, 0.6261, 0.8655], ["Al", 0.0185, 0.1671, 0.9454], ["O", 0.2501, 0.9899, 0.8906], ["Si", 0.8388, 0.3504, 0.6646], ["O", 0.5103, 0.2115, 0.9101], ["N", 0.9301, 0.17, 0.7523], ["O", 0.6466, 0.8341, 0.6533], ["O", 0.0753, 0.052, 0.8615], ["O", 0.0093, 0.5817, 0.8564], ["Si", 0.1498, 0.2083, 0.8782], ["O", 0.3605, 0.4153, 0.6961], ["Al", 0.004, 0.8292, 0.7324], ["O", 0.387, 0.5902, 0.8007], ["O", 0.6816, 0.4707, 0.7049], ["O", 0.152, 0.5107, 0.9084], ["O", 0.4705, 0.9678, 0.7516], ["O", 0.9107, 0.3411, 0.8729], ["O", 0.2698, 0.7096, 0.7472], ["O", 0.3216, 0.2623, 0.8817], ["O", 0.4729, 0.0055, 0.6525], ["O", 0.1128, 0.3139, 0.8579], ["O", 0.6692, 0.3392, 0.9634], ["O", 0.9879, 0.4976, 0.6503], ["Si", 0.8564, 0.1611, 0.7861], ["Si", 0.2722, 0.1018, 0.7428], ["Al", 0.9206, 0.2245, 0.847], ["O", 0.203, 0.1923, 0.7584], ["O", 0.4375, 0.6628, 0.9164], ["O", 0.8415, 0.145, 0.9621], ["Si", 0.6013, 0.1872, 0.8384], ["O", 0.9908, 0.8231, 0.898], ["Al", 0.2737, 0.4973, 0.6748], ["O", 0.9158, 0.597, 0.8027], ["O", 0.0939, 0.8382, 0.8396], ["O", 0.699, 0.3994, 0.7701], ["O", 0.8409, 0.6518, 0.7403], ["O", 0.3536, 0.1742, 0.964], ["O", 0.4974, 0.8119, 0.7073], ["O", 0.6554, 0.7015, 0.7033], ["Al", 0.2386, 0.223, 0.6815], ["Si", 0.098, 0.9175, 0.8719], ["O", 0.1779, 0.3349, 0.6528], ["O", 0.295, 0.8635, 0.6996], ["Si", 0.6808, 0.7086, 0.849], ["O", 0.6921, 0.0295, 0.7839], ["O", 0.9305, 0.1399, 0.8152], ["O", 0.7308, 0.0267, 0.9069], ["O", 0.4443, 0.8585, 0.8096], ["Al", 0.1336, 0.5436, 0.7364], ["O", 0.8325, 0.6424, 0.9637], ["Si", 0.8623, 0.4573, 0.781], ["O", 0.0063, 0.0177, 0.9638], ["Si", 0.0522, 0.6809, 0.8263], ["O", 0.1682, 0.9329, 0.7509], ["N", 0.149, 0.8347, 0.6528], ["O", 0.7725, 0.9981, 0.7], ["Si", 0.5359, 0.2882, 0.7819], ["N", 0.8626, 0.8894, 0.7443], ["O", 0.5038, 0.538, 0.9629], ["Al", 0.5564, 0.5051, 0.6882], ["O", 0.1703, 0.5456, 0.6976], ["O", 0.659, 0.6776, 0.8136], ["O", 0.0688, 0.1888, 0.9095], ["O", 0.8485, 0.3739, 0.6999], ["O", 0.437, 0.1968, 0.7543], ["Si", 0.424, 0.6844, 0.8797], ["O", 0.0031, 0.6549, 0.7031], ["Si", 0.6686, 0.9666, 0.8737], ["Si", 0.5608, 0.6708, 0.9385], ["O", 0.4526, 0.1212, 0.8559], ["O", 0.0004, 0.8904, 0.6967], ["O", 0.6969, 0.3562, 0.8446], ["O", 0.3043, 0.6481, 0.9653], ["O", 0.8176, 0.5114, 0.9078], ["Si", 0.5264, 0.9944, 0.7863], ["O", 0.8532, 0.7001, 0.6502], ["O", 0.0675, 0.1733, 0.7095], ["O", 0.7, 0.1055, 0.8506], ["O", 0.4849, 0.3988, 0.796], ["N", 0.5446, 0.1527, 0.802], ["Si", 0.6403, 0.8435, 0.6892], ["O", 0.6393, 0.8292, 0.9613], ["O", 0.7776, 0.6435, 0.8619], ["O", 0.9985, 0.9901, 0.6481], ["O", 0.5195, 0.5225, 0.6509], ["O", 0.6963, 0.3476, 0.6502], ["O", 0.4988, 0.8613, 0.8772], ["Al", 0.8324, 0.4552, 0.8702], ["Si", 0.8945, 0.0398, 0.7255], ["Al", 0.1539, 0.6892, 0.6783], ["O", 0.1745, 0.6672, 0.8072], ["Al", 0.8218, 0.6802, 0.9], ["O", 0.1472, 0.3378, 0.9636], ["Si", 0.1102, 0.2576, 0.7441], ["Al", 0.1104, 0.4867, 0.8714], ["O", 0.3061, 0.6503, 0.6518], ["Si", 0.3853, 0.1511, 0.8853], ["Al", 0.1553, 0.5103, 0.9456]]}, "structure_after_r2scan": {"lattice_angstrom": [[9.228, 5.328, 0.0], [-9.228, 5.328, 0.0], [0.0, 0.0, 44.618]], "sites_fractional": [["Si", 0.9991, 0.5017, 0.6124], ["Si", 0.1656, 0.8345, 0.6132], ["Si", 0.9994, 0.001, 0.6119], ["Si", 0.1676, 0.3316, 0.6146], ["Si", 0.3294, 0.6644, 0.6145], ["Si", 0.3292, 0.1649, 0.6156], ["Si", 0.5033, 0.5027, 0.6148], ["Si", 0.6621, 0.8331, 0.6159], ["Si", 0.4939, 0.0013, 0.6161], ["Si", 0.6672, 0.334, 0.6135], ["Si", 0.8346, 0.6709, 0.6131], ["Si", 0.8327, 0.1713, 0.6144], ["C", 0.1658, 0.6672, 0.5999], ["C", 0.3313, 0.0005, 0.5996], ["C", 0.1653, 0.168, 0.5995], ["C", 0.3342, 0.5003, 0.6008], ["C", 0.4969, 0.8336, 0.6018], ["C", 0.4999, 0.3341, 0.6012], ["C", 0.6671, 0.6702, 0.6006], ["C", 0.8296, 0.0014, 0.6016], ["C", 0.664, 0.1654, 0.6004], ["C", 0.8327, 0.5026, 0.5995], ["C", 0.9999, 0.8344, 0.5983], ["C", 0.0016, 0.335, 0.6002], ["Si", 0.1667, 0.6669, 0.5576], ["Si", 0.333, 0.0002, 0.558], ["Si", 0.1668, 0.1671, 0.5577], ["Si", 0.3336, 0.4998, 0.5582], ["Si", 0.4993, 0.8334, 0.5587], ["Si", 0.4998, 0.3331, 0.5584], ["Si", 0.6667, 0.6674, 0.5581], ["Si", 0.8319, 0.0001, 0.5583], ["Si", 0.6655, 0.1657, 0.5581], ["Si", 0.8331, 0.5006, 0.5575], ["Si", 0.0004, 0.8334, 0.557], ["Si", 0.0006, 0.3333, 0.5578], ["C", 0.1667, 0.5, 0.5438], ["C", 0.3333, 0.8333, 0.5438], ["C", 0.1667, 1.0, 0.5438], ["C", 0.3333, 0.3333, 0.5438], ["C", 0.5, 0.6667, 0.5438], ["C", 0.5, 0.1667, 0.5438], ["C", 0.6667, 0.5, 0.5438], ["C", 0.8333, 0.8333, 0.5438], ["C", 0.6667, 1.0, 0.5438], ["C", 0.8333, 0.3333, 0.5438], ["C", 0.0, 0.6667, 0.5438], ["C", 0.0, 0.1667, 0.5438], ["Si", 0.1667, 0.5, 0.5013], ["Si", 0.3333, 0.8333, 0.5013], ["Si", 0.1667, 1.0, 0.5013], ["Si", 0.3333, 0.3333, 0.5013], ["Si", 0.5, 0.6667, 0.5013], ["Si", 0.5, 0.1667, 0.5013], ["Si", 0.6667, 0.5, 0.5013], ["Si", 0.8333, 0.8333, 0.5013], ["Si", 0.6667, 1.0, 0.5013], ["Si", 0.8333, 0.3333, 0.5013], ["Si", 0.0, 0.6667, 0.5013], ["Si", 0.0, 0.1667, 0.5013], ["C", 0.1667, 0.6667, 0.4872], ["C", 0.3333, 0.0, 0.4872], ["C", 0.1667, 0.1667, 0.4872], ["C", 0.3333, 0.5, 0.4872], ["C", 0.5, 0.8333, 0.4872], ["C", 0.5, 0.3333, 0.4872], ["C", 0.6667, 0.6667, 0.4872], ["C", 0.8333, 0.0, 0.4872], ["C", 0.6667, 0.1667, 0.4872], ["C", 0.8333, 0.5, 0.4872], ["C", 0.0, 0.8333, 0.4872], ["C", 0.0, 0.3333, 0.4872], ["Si", 0.1667, 0.6667, 0.4449], ["Si", 0.3333, 0.0, 0.4449], ["Si", 0.1667, 0.1667, 0.4449], ["Si", 0.3333, 0.5, 0.4449], ["Si", 0.5, 0.8333, 0.4449], ["Si", 0.5, 0.3333, 0.4449], ["Si", 0.6667, 0.6667, 0.4449], ["Si", 0.8333, 0.0, 0.4449], ["Si", 0.6667, 0.1667, 0.4449], ["Si", 0.8333, 0.5, 0.4449], ["Si", 0.0, 0.8333, 0.4449], ["Si", 0.0, 0.3333, 0.4449], ["C", 1.0, 0.5, 0.4309], ["C", 0.1667, 0.8333, 0.4309], ["C", 0.0, 0.0, 0.4309], ["C", 0.1667, 0.3333, 0.4309], ["C", 0.3333, 0.6667, 0.4309], ["C", 0.3333, 0.1667, 0.4309], ["C", 0.5, 0.5, 0.4309], ["C", 0.6667, 0.8333, 0.4309], ["C", 0.5, 1.0, 0.4309], ["C", 0.6667, 0.3333, 0.4309], ["C", 0.8333, 0.6667, 0.4309], ["C", 0.8333, 0.1667, 0.4309], ["Si", 1.0, 0.5, 0.3885], ["Si", 0.1667, 0.8333, 0.3885], ["Si", 0.0, 0.0, 0.3885], ["Si", 0.1667, 0.3333, 0.3885], ["Si", 0.3333, 0.6667, 0.3885], ["Si", 0.3333, 0.1667, 0.3885], ["Si", 0.5, 0.5, 0.3885], ["Si", 0.6667, 0.8333, 0.3885], ["Si", 0.5, 1.0, 0.3885], ["Si", 0.6667, 0.3333, 0.3885], ["Si", 0.8333, 0.6667, 0.3885], ["Si", 0.8333, 0.1667, 0.3885], ["C", 0.1667, 0.6667, 0.3743], ["C", 0.3333, 0.0, 0.3743], ["C", 0.1667, 0.1667, 0.3743], ["C", 0.3333, 0.5, 0.3743], ["C", 0.5, 0.8333, 0.3743], ["C", 0.5, 0.3333, 0.3743], ["C", 0.6667, 0.6667, 0.3743], ["C", 0.8333, 0.0, 0.3743], ["C", 0.6667, 0.1667, 0.3743], ["C", 0.8333, 0.5, 0.3743], ["C", 0.0, 0.8333, 0.3743], ["C", 0.0, 0.3333, 0.3743], ["H", 0.1667, 0.6667, 0.3504], ["H", 0.3333, 0.0, 0.3504], ["H", 0.1667, 0.1667, 0.3504], ["H", 0.3333, 0.5, 0.3504], ["H", 0.5, 0.8333, 0.3504], ["H", 0.5, 0.3333, 0.3504], ["H", 0.6667, 0.6667, 0.3504], ["H", 0.8333, 0.0, 0.3504], ["H", 0.6667, 0.1667, 0.3504], ["H", 0.8333, 0.5, 0.3504], ["H", 0.0, 0.8333, 0.3504], ["H", 0.0, 0.3333, 0.3504], ["Si", 0.9962, 0.4942, 0.9996], ["Si", 0.1676, 0.8311, 0.007], ["Si", 0.0014, 0.9991, 0.9997], ["Si", 0.1661, 0.3318, 0.0006], ["Si", 0.3295, 0.6621, 1.0], ["Si", 0.3356, 0.1671, 0.9992], ["Si", 0.501, 0.5027, 0.9992], ["Si", 0.6631, 0.8274, 0.9997], ["Si", 0.505, 0.9981, 0.9979], ["Si", 0.6681, 0.3324, 0.001], ["Si", 0.8335, 0.6587, 0.999], ["Si", 0.8357, 0.1632, 0.9995], ["C", 0.1644, 0.6633, 0.0148], ["C", 0.3362, 0.9989, 0.0134], ["C", 0.1686, 0.1656, 0.0138], ["C", 0.3333, 0.4976, 0.0142], ["C", 0.4984, 0.8296, 0.0133], ["C", 0.5011, 0.3349, 0.0135], ["C", 0.6693, 0.666, 0.0134], ["C", 0.831, 0.9947, 0.0136], ["C", 0.6693, 0.1654, 0.0138], ["C", 0.8328, 0.4963, 0.0152], ["C", 0.9991, 0.8306, 0.0132], ["C", 0.9995, 0.3294, 0.0145], ["Si", 0.1661, 0.6657, 0.0572], ["Si", 0.3345, 0.0001, 0.0567], ["Si", 0.1674, 0.1672, 0.0561], ["Si", 0.3336, 0.4992, 0.0563], ["Si", 0.4999, 0.8329, 0.0559], ["Si", 0.5, 0.3344, 0.056], ["Si", 0.667, 0.6664, 0.056], ["Si", 0.8324, 0.9991, 0.0561], ["Si", 0.668, 0.1666, 0.0561], ["Si", 0.8328, 0.4987, 0.0567], ["Si", 0.9991, 0.8327, 0.0568], ["Si", 0.9989, 0.3321, 0.0564], ["C", 0.1667, 0.5, 0.0704], ["C", 0.3333, 0.8333, 0.0704], ["C", 0.1667, 1.0, 0.0704], ["C", 0.3333, 0.3333, 0.0704], ["C", 0.5, 0.6667, 0.0704], ["C", 0.5, 0.1667, 0.0704], ["C", 0.6667, 0.5, 0.0704], ["C", 0.8333, 0.8333, 0.0704], ["C", 0.6667, 1.0, 0.0704], ["C", 0.8333, 0.3333, 0.0704], ["C", 0.0, 0.6667, 0.0704], ["C", 0.0, 0.1667, 0.0704], ["Si", 0.1667, 0.5, 0.1129], ["Si", 0.3333, 0.8333, 0.1129], ["Si", 0.1667, 1.0, 0.1129], ["Si", 0.3333, 0.3333, 0.1129], ["Si", 0.5, 0.6667, 0.1129], ["Si", 0.5, 0.1667, 0.1129], ["Si", 0.6667, 0.5, 0.1129], ["Si", 0.8333, 0.8333, 0.1129], ["Si", 0.6667, 1.0, 0.1129], ["Si", 0.8333, 0.3333, 0.1129], ["Si", 0.0, 0.6667, 0.1129], ["Si", 0.0, 0.1667, 0.1129], ["C", 0.1667, 0.6667, 0.127], ["C", 0.3333, 0.0, 0.127], ["C", 0.1667, 0.1667, 0.127], ["C", 0.3333, 0.5, 0.127], ["C", 0.5, 0.8333, 0.127], ["C", 0.5, 0.3333, 0.127], ["C", 0.6667, 0.6667, 0.127], ["C", 0.8333, 0.0, 0.127], ["C", 0.6667, 0.1667, 0.127], ["C", 0.8333, 0.5, 0.127], ["C", 0.0, 0.8333, 0.127], ["C", 0.0, 0.3333, 0.127], ["Si", 0.1667, 0.6667, 0.1693], ["Si", 0.3333, 0.0, 0.1693], ["Si", 0.1667, 0.1667, 0.1693], ["Si", 0.3333, 0.5, 0.1693], ["Si", 0.5, 0.8333, 0.1693], ["Si", 0.5, 0.3333, 0.1693], ["Si", 0.6667, 0.6667, 0.1693], ["Si", 0.8333, 0.0, 0.1693], ["Si", 0.6667, 0.1667, 0.1693], ["Si", 0.8333, 0.5, 0.1693], ["Si", 0.0, 0.8333, 0.1693], ["Si", 0.0, 0.3333, 0.1693], ["C", 1.0, 0.5, 0.1833], ["C", 0.1667, 0.8333, 0.1833], ["C", 0.0, 0.0, 0.1833], ["C", 0.1667, 0.3333, 0.1833], ["C", 0.3333, 0.6667, 0.1833], ["C", 0.3333, 0.1667, 0.1833], ["C", 0.5, 0.5, 0.1833], ["C", 0.6667, 0.8333, 0.1833], ["C", 0.5, 1.0, 0.1833], ["C", 0.6667, 0.3333, 0.1833], ["C", 0.8333, 0.6667, 0.1833], ["C", 0.8333, 0.1667, 0.1833], ["Si", 1.0, 0.5, 0.2257], ["Si", 0.1667, 0.8333, 0.2257], ["Si", 0.0, 0.0, 0.2257], ["Si", 0.1667, 0.3333, 0.2257], ["Si", 0.3333, 0.6667, 0.2257], ["Si", 0.3333, 0.1667, 0.2257], ["Si", 0.5, 0.5, 0.2257], ["Si", 0.6667, 0.8333, 0.2257], ["Si", 0.5, 1.0, 0.2257], ["Si", 0.6667, 0.3333, 0.2257], ["Si", 0.8333, 0.6667, 0.2257], ["Si", 0.8333, 0.1667, 0.2257], ["C", 0.1667, 0.6667, 0.2399], ["C", 0.3333, 0.0, 0.2399], ["C", 0.1667, 0.1667, 0.2399], ["C", 0.3333, 0.5, 0.2399], ["C", 0.5, 0.8333, 0.2399], ["C", 0.5, 0.3333, 0.2399], ["C", 0.6667, 0.6667, 0.2399], ["C", 0.8333, 0.0, 0.2399], ["C", 0.6667, 0.1667, 0.2399], ["C", 0.8333, 0.5, 0.2399], ["C", 0.0, 0.8333, 0.2399], ["C", 0.0, 0.3333, 0.2399], ["H", 0.1667, 0.6667, 0.2638], ["H", 0.3333, 0.0, 0.2638], ["H", 0.1667, 0.1667, 0.2638], ["H", 0.3333, 0.5, 0.2638], ["H", 0.5, 0.8333, 0.2638], ["H", 0.5, 0.3333, 0.2638], ["H", 0.6667, 0.6667, 0.2638], ["H", 0.8333, 0.0, 0.2638], ["H", 0.6667, 0.1667, 0.2638], ["H", 0.8333, 0.5, 0.2638], ["H", 0.0, 0.8333, 0.2638], ["H", 0.0, 0.3333, 0.2638], ["O", 0.841, 0.203, 0.6511], ["O", 0.2952, 0.1033, 0.7062], ["O", 0.5855, 0.606, 0.7581], ["Si", 0.3863, 0.8248, 0.7266], ["O", 0.7011, 0.6817, 0.9188], ["N", 0.2895, 0.6, 0.8548], ["Si", 0.7307, 0.7021, 0.7389], ["Al", 0.8366, 0.4859, 0.9465], ["O", 0.9551, 0.4806, 0.7484], ["Si", 0.8475, 0.5044, 0.7165], ["Si", 0.9987, 0.8417, 0.6625], ["N", 0.5285, 0.0182, 0.9603], ["Al", 0.5077, 0.1704, 0.947], ["Al", 0.3279, 0.0016, 0.6724], ["N", 0.9923, 0.4862, 0.9621], ["O", 0.8796, 0.2992, 0.7956], ["O", 0.7492, 0.8696, 0.8576], ["Al", 0.6719, 0.9973, 0.9434], ["Si", 0.3307, 0.6592, 0.8181], ["Si", 0.5283, 0.5476, 0.7923], ["N", 0.3153, 0.1506, 0.6528], ["O", 0.1856, 0.4065, 0.7495], ["O", 0.5351, 0.6107, 0.865], ["Al", 0.0201, 0.1592, 0.9451], ["O", 0.2596, 0.9638, 0.892], ["Si", 0.8392, 0.3445, 0.6643], ["O", 0.5193, 0.1922, 0.9094], ["N", 0.9331, 0.1508, 0.7517], ["O", 0.6476, 0.8256, 0.653], ["O", 0.0777, 0.0167, 0.8633], ["O", 0.0088, 0.5423, 0.8563], ["Si", 0.1522, 0.1768, 0.8785], ["O", 0.3608, 0.4026, 0.6961], ["Al", 0.007, 0.8051, 0.7306], ["O", 0.3878, 0.5621, 0.8003], ["O", 0.683, 0.4586, 0.704], ["O", 0.1542, 0.4826, 0.9085], ["O", 0.4774, 0.9504, 0.7513], ["O", 0.9147, 0.3036, 0.8742], ["O", 0.2751, 0.6933, 0.7466], ["O", 0.3245, 0.2335, 0.8815], ["O", 0.4741, 0.0005, 0.6521], ["O", 0.1177, 0.2819, 0.8573], ["O", 0.6698, 0.3332, 0.9633], ["O", 0.9875, 0.4937, 0.6503], ["Si", 0.8596, 0.1361, 0.7857], ["Si", 0.2739, 0.0821, 0.7427], ["Al", 0.925, 0.193, 0.8466], ["O", 0.205, 0.173, 0.758], ["O", 0.4447, 0.6495, 0.9158], ["O", 0.8427, 0.139, 0.9614], ["Si", 0.6045, 0.1644, 0.8383], ["O", 0.0021, 0.7866, 0.8999], ["Al", 0.2784, 0.4892, 0.6742], ["O", 0.9164, 0.5694, 0.8035], ["O", 0.1041, 0.8055, 0.8417], ["O", 0.7047, 0.3716, 0.7687], ["O", 0.8394, 0.6307, 0.7409], ["O", 0.3576, 0.1682, 0.9636], ["O", 0.4989, 0.7975, 0.7061], ["O", 0.6576, 0.6879, 0.7031], ["Al", 0.2412, 0.2114, 0.6823], ["Si", 0.1061, 0.8852, 0.8738], ["O", 0.1793, 0.3303, 0.652], ["O", 0.2981, 0.8508, 0.6992], ["Si", 0.6887, 0.6973, 0.8481], ["O", 0.6953, 0.0036, 0.784], ["O", 0.9357, 0.113, 0.8143], ["O", 0.7252, 0.0071, 0.9068], ["O", 0.4445, 0.8308, 0.8086], ["Al", 0.1384, 0.5274, 0.7361], ["O", 0.8346, 0.6356, 0.9636], ["Si", 0.8675, 0.433, 0.7809], ["O", 0.0063, 0.0106, 0.9639], ["Si", 0.0531, 0.6479, 0.8271], ["O", 0.1704, 0.9125, 0.7496], ["N", 0.1494, 0.8264, 0.6526], ["O", 0.7778, 0.9838, 0.6997], ["Si", 0.5418, 0.2656, 0.7815], ["N", 0.8665, 0.8702, 0.7434], ["O", 0.5078, 0.53, 0.9627], ["Al", 0.5561, 0.4929, 0.6879], ["O", 0.171, 0.5329, 0.6971], ["O", 0.6627, 0.6642, 0.8127], ["O", 0.072, 0.1648, 0.9096], ["O", 0.8504, 0.3637, 0.6997], ["O", 0.4383, 0.1749, 0.7546], ["Si", 0.4286, 0.6638, 0.879], ["O", 0.0059, 0.6464, 0.7042], ["Si", 0.6674, 0.9469, 0.8735], ["Si", 0.5694, 0.661, 0.9381], ["O", 0.4545, 0.0946, 0.8554], ["O", 0.0054, 0.8822, 0.6965], ["O", 0.7009, 0.3319, 0.8462], ["O", 0.3041, 0.6417, 0.9647], ["O", 0.8147, 0.4874, 0.9073], ["Si", 0.5301, 0.9705, 0.7862], ["O", 0.854, 0.6947, 0.65], ["O", 0.0726, 0.1583, 0.7091], ["O", 0.702, 0.0824, 0.8496], ["O", 0.4976, 0.3808, 0.7959], ["N", 0.5504, 0.1305, 0.8018], ["Si", 0.6443, 0.8306, 0.6889], ["O", 0.6429, 0.8201, 0.9607], ["O", 0.7914, 0.6404, 0.8604], ["O", 0.9974, 0.9826, 0.6481], ["O", 0.5126, 0.5174, 0.6512], ["O", 0.6977, 0.3436, 0.6499], ["O", 0.4977, 0.8398, 0.8753], ["Al", 0.8373, 0.4164, 0.8723], ["Si", 0.9003, 0.0213, 0.7249], ["Al", 0.1557, 0.6775, 0.6777], ["O", 0.1735, 0.6341, 0.8071], ["Al", 0.8245, 0.6589, 0.8987], ["O", 0.1477, 0.3299, 0.9633], ["Si", 0.1133, 0.24, 0.744], ["Al", 0.1162, 0.4545, 0.8715], ["O", 0.3012, 0.6428, 0.6515], ["Si", 0.3912, 0.1253, 0.8853], ["Al", 0.1565, 0.5013, 0.9454]]}, "definitions": "The barrier for holes is the channel's valence edge less the insulator's, and that for electrons is the insulator's conduction edge less the channel's. By our own rule, the glass's valence edge passes over one filled level for every 20 anions, which in oxides usually puts it 0.2 to 0.7 eV under the highest, and with nitrogen can put it further. Its conduction edge passes over up to as many empty levels that are spread over fewer than ten atoms.", "run_times": ["r²SCAN and HSE06 on the channel's crystal (8 atoms): 8 s on 16 vCPUs (Intel Xeon).", "melt, quench and vibrations of the glass with PET-MAD, 6 runs (122 atoms): 3,260 to 3,949 s each on 4 vCPUs (AMD EPYC).", "r²SCAN relaxation of the glass in the DFT code, 6 runs (122 atoms): 110 to 464 s each on 16 vCPUs (AMD EPYC, Intel Xeon).", "levels of the glass in the DFT code, once with HSE06 and twice with dielectric-dependent PBE0, 6 runs (122 atoms): 209 to 330 s each on 16 vCPUs (AMD EPYC, Intel Xeon).", "melt and quench of the insulator on the channel with PET-MAD, 10 runs (288 atoms): 616 to 1,134 s each on 16 vCPUs (Intel Xeon).", "r²SCAN relaxation of the stack in the DFT code, 10 runs (384 atoms): 142 to 555 s each on 16 vCPUs (AMD EPYC, Intel Xeon)."]}